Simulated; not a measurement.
{"formula": "AlSiAsSe", "space_group": "P3m1", "property": "lattice thermal conductivity", "of": {"temperature_K": 600}, "method": {"name": "the phonons' Boltzmann equation with three-phonon, four-phonon and isotope scattering, and wave-like tunnelling between branches, on forces from r²SCAN+rVV10", "program": "The DFT code, phono3py 4.13 and FourPhonon 1.3, with our own scripts for the force constants", "known_error": "In our test of r²SCAN+rVV10 near 300 K on 14 crystals of layers or chains, and none of molecules, it was typically a factor of 1.4 from the measured value, and mostly too high."}, "notes": ["The conductivity is a mean over directions, for the perfect lattice as it is at 0 K, whether or not that survives to this temperature.", "The force constants were fitted to the forces in 150 randomly displaced supercells, with Born charges found by perturbation theory with r²SCAN.", "Across weak bonds the value is the least sure: in three layered crystals, other random supercells moved it by 11 to 24%, and the ratio of the best direction to the worst by up to 37%.", "The strongest bonds set the cubic forces' share, which says little of a loosely held atom.", "The carriers' medians are weighted by the heat that each mode carries, and that of the free path needn't be the product of the other two. These medians follow whichever modes still carry the heat, so more scattering can raise them.", "The carriers' speed along a direction is only its part that way, and the figures that name no direction are of the mean.", "Branches are counted from the lowest at each wavevector.", "The phonons' mesh has 3,969 wavevectors, and a listed mode's share of the heat is that of all its equivalent wavevectors together. The modes nearest Γ also stand for the longer waves that the mesh misses, so their shares, and those of the lowest frequencies, depend on the mesh. The four-phonon rates are sampled at random, so the lifetime and share of a mode that is scattered mostly that way can be far off.", "The grains' walls are taken to scatter every phonon. The values by axis within one grain include tunnelling.", "The crystal is taken as perfectly ordered, and any mixing of its elements on one kind of site, as in a solid solution, would usually lower the conductivity, and greatly if their masses differ widely.", "Wavevectors q are in the reciprocal axes of the conventional cell.", "The remaining notes are on the crystal's structure and ground state.", "The gap in r²SCAN+rVV10 is typically 20 to 30% too narrow, by our tests."], "caution": "Some of these results are doubtful; see the notes after them.", "structure": {"cell": {"a": 3.718, "c": 8.024}, "sites": [["Al", "1a", 0, 0, 0], ["Si", "1a", 0, 0, 0.3026], ["As", "1b", "1/3", "2/3", 0.4363], ["Se", "1c", "2/3", "1/3", 0.8591]], "relaxed_in": "r²SCAN+rVV10", "starting_structure": "a calculated one from the Alexandria database"}, "values": {"conductivity_W_per_m_K": 13, "conductivity_by_axis_W_per_m_K": {"a": 19, "b": 19, "c": 1.1}, "isotopically_pure_conductivity_W_per_m_K": 13, "conductivity_in_100_nm_grains_W_per_m_K": 7.5, "conductivity_by_axis_within_one_100_nm_grain_W_per_m_K": {"a": 11, "b": 11, "c": 0.6}, "frequency_below_which_heat_is_carried_in_100_nm_grains_cm-1": {"50%": 86, "90%": 136}, "percent_of_heat_by_the_lowest_three_branches_in_100_nm_grains": 62, "lattice_thermal_diffusivity_mm2_per_s": 7.8, "isochoric_heat_capacity_MJ_per_m3_K": 1.67, "heat_carriers": {"median_free_path_nm": 52, "median_speed_km_per_s": 2.7, "median_lifetime_ps": 18, "percent_of_heat_capacity_that_carries_half_the_heat": 2.7}, "heat_carriers_along_the_best_direction": {"median_speed_km_per_s": 2.3, "median_lifetime_ps": 18, "percent_of_heat_capacity_that_carries_half_the_heat": 1.8}, "heat_carriers_along_the_worst_direction": {"median_speed_km_per_s": 1.3, "median_lifetime_ps": 37, "percent_of_heat_capacity_that_carries_half_the_heat": 0.17}, "frequency_below_which_heat_is_carried_cm-1": {"50%": 69, "90%": 127}, "percent_of_heat_by_frequency_cm-1": {"0 to 20": 4, "20 to 40": 22, "40 to 60": 19, "60 to 80": 13, "80 to 100": 17, "100 to 120": 13, "120 to 140": 7, "140 to 160": 3, "over 160": 2}, "percent_of_heat_by_branch": {"1": 13, "2": 26, "3": 32, "4": 14, "5": 11, "6": 2, "7 to 12": 1}, "modes_that_carry_the_most_heat": [{"branch": 3, "at": "q = (1/21, 0, 0)", "equivalent_wavevectors": 6, "frequency_cm-1": 28, "speed_km_per_s": 5.6, "lifetime_ps": 130, "percent_of_heat": 4.1}, {"branch": 3, "at": "q = (1/21, 0, 1/9)", "equivalent_wavevectors": 6, "frequency_cm-1": 28, "speed_km_per_s": 5.3, "lifetime_ps": 150, "percent_of_heat": 3.6}, {"branch": 3, "at": "q = (0, 1/21, 1/9)", "equivalent_wavevectors": 6, "frequency_cm-1": 30, "speed_km_per_s": 5.4, "lifetime_ps": 67, "percent_of_heat": 1.7}, {"branch": 3, "at": "q = (1/21, 1/21, 1/9)", "equivalent_wavevectors": 12, "frequency_cm-1": 48, "speed_km_per_s": 5.0, "lifetime_ps": 48, "percent_of_heat": 1.7}, {"branch": 2, "at": "q = (1/21, 0, 0)", "equivalent_wavevectors": 6, "frequency_cm-1": 17, "speed_km_per_s": 3.5, "lifetime_ps": 100, "percent_of_heat": 1.3}, {"branch": 2, "at": "q = (1/21, 1/21, 1/9)", "equivalent_wavevectors": 12, "frequency_cm-1": 31, "speed_km_per_s": 3.6, "lifetime_ps": 62, "percent_of_heat": 1.1}, {"branch": 3, "at": "q = (1/21, 1/21, 0)", "equivalent_wavevectors": 6, "frequency_cm-1": 47, "speed_km_per_s": 5.1, "lifetime_ps": 58, "percent_of_heat": 1.1}, {"branch": 3, "at": "q = (1/21, 1/21, 2/9)", "equivalent_wavevectors": 12, "frequency_cm-1": 49, "speed_km_per_s": 4.7, "lifetime_ps": 32, "percent_of_heat": 0.9}], "heat_capacity_weighted_anharmonic_linewidth_percent_of_frequency": 1.1, "cubic_forces_at_classical_thermal_displacements_percent_of_harmonic": 23, "four_phonon_percent_of_heat_carrying_phonons_scattering": 17, "tunnelling_percent_of_conductivity": 0}, "ground_state": {"method": "r²SCAN+rVV10", "program": "dft", "energy_above_hull_meV_per_atom": 90, "magnetic_order": "none"}, "notes_on_the_results": {"notes": ["The conductivity would be 27% higher without four-phonon scattering, and 10% lower in the relaxation-time approximation.", "Our own correction for the longest sound waves, which phono3py's mesh samples poorly, gives 6% of the conductivity.", "By the fitted force constants, the lowest optical mode at Γ is 69 cm⁻¹, moving the atoms mostly perpendicular to c, with 38% of its kinetic energy on Se, 38% on As, 13% on Si and 11% on Al; and the lowest mode of the waves that double the cell, at A, is 19 cm⁻¹, moving the atoms mostly perpendicular to c, with 38% of its kinetic energy on Se, 35% on As, 13% on Si and 13% on Al. Under 40 cm⁻¹ the fit can be off by tens of cm⁻¹, and can hide a weak instability. A mode can be low because its atoms are heavy, so these shares needn't show which atom is held most loosely.", "A separate calculation of its harmonic spectrum, by frozen waves, found no imaginary mode at its own wavevectors."]}, "run_times": {"this_property": ["Drawing of randomly displaced supercells: 1 s on 4 vCPUs (AMD EPYC).", "r²SCAN+rVV10 single point, 56 runs: from 6 s (32 atoms, 2×2×2 k-mesh) to 43 s (32 atoms, 36 k-points) on 16 vCPUs (Intel Xeon), summing to 14 min.", "r²SCAN+rVV10 single point, 98 runs: from 11 s (16 atoms, 18 k-points) to 35 s (24 atoms, 12 k-points) on 4 vCPUs (Intel Xeon), summing to 38 min.", "r²SCAN DFPT permittivity and Born charges with their ground state (4 atoms, 196 k-points, further k-points of its own for the field's response): 82 s on 4 vCPUs (Intel Xeon).", "phono3py and FourPhonon, phonon Boltzmann transport with three-phonon scattering and randomly sampled four-phonon processes, after a fit of force constants to given forces (4 atoms, 3,969 three-phonon q-points): 5.3 min on 16 vCPUs (AMD EPYC).", "Together these used 7.7 vCPU-hours."]}}